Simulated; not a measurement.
{"formula": "Zn3Co2Fe12O24", "space_group": "Imm2", "property": "magnetic ground state among collinear orders", "method": {"name": "r²SCAN+U (U = 2.3 eV on Co and 2.5 eV on Fe)", "program": "dft", "known_error": "On oxides and halides with a U in our tests, it told rightly whether a magnet has a net moment or is an antiferromagnet in 158 of 184, missed measured ordered moments by 0.3 μB on average, and gave an order to 10 of 11 that really have none. Its competing phases and elements may have used any of our builds. Put on one zero, their energies agreed within 0.13 meV per atom in nine of ten, but about one magnetic run in fifty ended in another state."}, "notes": ["The moments are spins alone, and a site's is that within a sphere whose radius is about 0.4 of its atom's shortest bond.", "A label such as Fe1 counts that element's sites, in the structure's order.", "In our tests on oxides, the gap in r²SCAN with a U missed measured ones by 0.5 eV on average, and was about as often too wide as too narrow."], "caution": "Some of these results are doubtful; see the notes after them.", "values": {"magnetic_order": "ferrimagnetic", "kind_of_order_is_decided_in_this_method": true, "net_moment_μB_per_formula_unit": 32.0, "magnetisation_T": 0.83, "site_moments_μB": {"Co": -2.75, "Fe1": 3.83, "Fe2": -3.91, "Fe3": 3.97, "Fe4": 3.91, "Fe5": 3.92, "O1": -0.12, "O2": 0.29, "O3": -0.09, "O4": 0.11, "O5": 0.29, "O6": 0.09, "O7": 0.39, "O8": 0.29, "O9": 0.14, "O10": 0.1}, "list_of_orders": [{"order": "the ground state's order (spins opposed in none of the Fe4–Fe5 pairs at 2.93 Å, all of the Fe1–Fe2 pairs at 2.97 Å, all of the Fe2–Fe5 pairs at 2.99 Å and all of the Co–Fe3 pairs at 3.50 Å)", "energy_meV_per_magnetic_atom": -51}, {"order": "spins opposed in half of the Fe4–Fe5 pairs at 2.93 Å, half of the Fe1–Fe2 pairs at 2.97 Å, half of the Fe2–Fe5 pairs at 2.99 Å and all of the Co–Fe3 pairs at 3.50 Å", "energy_meV_per_magnetic_atom": -46}, {"order": "Co opposed to Fe (spins opposed in none of the Fe4–Fe5 pairs at 2.93 Å, none of the Fe1–Fe2 pairs at 2.97 Å, none of the Fe2–Fe5 pairs at 2.99 Å and all of the Co–Fe3 pairs at 3.50 Å)", "energy_meV_per_magnetic_atom": -46}, {"order": "spins opposed in all of the Fe4–Fe5 pairs at 2.93 Å, all of the Fe1–Fe2 pairs at 2.97 Å, none of the Fe2–Fe5 pairs at 2.99 Å and 2/3 of the Co–Fe3 pairs at 3.50 Å", "energy_meV_per_magnetic_atom": -44}, {"order": "parallel spins", "energy_meV_per_magnetic_atom": 0}]}, "structure": {"cell": {"a": 5.978, "b": 17.949, "c": 8.401}, "sites": [["Zn", "2a", 0, 0, 0], ["Zn", "4d", 0, 0.3357, 0.0058], ["Co", "4d", 0, 0.1671, 0.2538], ["Fe", "4c", 0.2529, 0, 0.3775], ["Fe", "4d", 0, 0.0801, 0.6301], ["Fe", "4d", 0, 0.2488, 0.6305], ["Fe", "4d", 0, 0.4177, 0.6239], ["Fe", "8e", 0.2503, 0.1662, 0.8772], ["O", "4c", 0.2161, 0, 0.6], ["O", "4c", 0.2711, 0, 0.134], ["O", "4d", 0, 0.0787, 0.3678], ["O", "4d", 0, 0.0908, 0.8684], ["O", "4d", 0, 0.2438, 0.8705], ["O", "4d", 0, 0.2527, 0.3839], ["O", "4d", 0, 0.4015, 0.397], ["O", "4d", 0, 0.4228, 0.8639], ["O", "8e", 0.2268, 0.1665, 0.6367], ["O", "8e", 0.2369, 0.3308, 0.6257]], "relaxed_in": "r²SCAN+U (U = 2.3 eV on Co and 2.5 eV on Fe)", "starting_structure": "a calculated one from the Materials Project"}, "ground_state": {"method": "r²SCAN+U", "program": "dft", "energy_above_hull_meV_per_atom": 80}, "notes_on_the_results": {"notes": ["By their coarse meshes of k-points, the list's energies can be several meV off.", "Spins are parallel out to 2.96 Å, and opposed in all of the Fe1–Fe2 pairs at 2.98 Å and in none of the Fe1–Fe4 pairs at 2.98 Å.", "This is the lowest state found from 75 collinear starts. The list's distances and energies, per Co or Fe atom, are from rougher runs with fewer k-points, on the structure relaxed from parallel spins. With the two compared states relaxed and with the full k-points, this state lies 81 meV per Co or Fe atom below parallel spins. The list leaves out further states, from −44 up. In the list, the states at −51, −46 and −44 are metals.", "The electrons with a U may settle in several states, and this is the lowest that a search found in this cell."]}}